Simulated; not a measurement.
{"guest": "Cl", "face": "Rh(100)", "about": "Cl on the face and between the atoms under it. That bears on whether it gathers at the face of a growing film of Rh, or is buried in it.", "coverage": "1 Cl atom in the cell, or 1.7 on each nm²", "method": "Plane-wave PAW DFT in VASP 6.6.1, with its usual datasets at 450 eV. rev-vdW-DF2 made the structures, from the proposals of the learned potential PET-MAD. RPBE, BEEF-vdW and r²SCAN+rVV10 are single points on those, with all lengths scaled to each one's own lattice. The face is an ideal one, in a small cell with no other defect, and energies are electronic unless they say otherwise. The slab is Rh48, 9.4 Å thick with its lowest 16 atoms held, in a cell of 0.58 nm² by 23 Å. Its k-mesh is 3×3 for structures and 5×5 for energies, which are extrapolated from a Gaussian smearing of 0.2 eV, and have a dipole correction. The slab's runs have no spin, and each state was tested for a magnet from one start in rev-vdW-DF2. Against rev-vdW-DF2's, lengths are +1.2% in RPBE, +1.2% in BEEF-vdW, -0.3% in r²SCAN+rVV10. A depth is measured from the surface that a ball of radius 4 Å traces as it rolls over the film's nuclei. An atom is on the face where that is negative, shallow down to 2.15 Å, and deep from there to 4.3 Å.", "search": "PET-MAD relaxed 40 starts of the atom, on the face and under it, and found 3 minima that leave the other atoms on their sites. DFT relaxed the lowest few of each zone, and also started in up to three shallow holes where PET-MAD has no minimum. A zone's state is the lowest that ended there. Any structure in which whole planes of the film had slid was set aside, even if lower, since these values are for the unfaulted film. PET-MAD then tried 0 bands between near minima, and 0 pushes of the atom. A top is the highest saddle that DFT converged on the lowest route that was found between two states, and was followed down on both sides. A route may begin at any site on the face whose depth is less than −0.8 Å, since moves along the face are taken to be easier. A lower state or route may exist, and a hop this near the face needn't have the bulk's barrier. Last, as a test, each buried state with a film atom over 0.6 Å off its clean site was shaken at random, by about 0.08 Å an atom, and relaxed again. One such shake can miss an unstable state.", "known_errors": ["Our check against measurements, mostly quoted ones, had only lone atoms in pure metals, with no halogen and only two on a lattice site. It added the interstitials' zero-point energies. For the deepest H's energy against the enthalpy of solution in the bulk, in 14 cases (H), rev-vdW-DF2 was off by a mean 0.11 eV (24% of their mean size), and by 21% in the changes between them, which met our mark. The first figure is 42% in RPBE, 52% in BEEF-vdW and 23% in r²SCAN+rVV10. For the face's state against the deepest, beside the enthalpy of segregation, in 15 cases (C, S, Si and H), rev-vdW-DF2 was off by a mean 0.29 eV (23% of their mean size), and by 56% in the changes between them, which missed our mark. The first figure is 25% in RPBE, 25% in BEEF-vdW and 30% in r²SCAN+rVV10. Those on a lattice site were off by 0.70 eV (50%) and 0.75 eV (79%), against measurements that we had marked beforehand as weak.", "For the barriers against measured ones, most of which are of diffusion in the bulk and were set beside the inner hop's, in 15 cases (C, H, N and O), rev-vdW-DF2 was off by a mean 0.24 eV (18% of their mean size), and by 34% in the changes between them, which missed our mark. The first figure is 17% in RPBE, 19% in BEEF-vdW and 19% in r²SCAN+rVV10.", "In random samples, the differences between a case's states and tops moved by a mean 0.01 eV (1% of their mean size) and at most 0.10 eV, in 174 cases, with two more k-points each way in rev-vdW-DF2. Lone atoms' formation energies then moved by a mean 0.01 eV (1% of their mean size) and at most 0.14 eV, in 171 cases. The Bader charges' grid wasn't tested.", "Our DFT code, a second code with its own datasets, differed on the energies between states and tops by a mean 0.02 eV (1% of their mean size) and at most 0.14 eV, in 122 cases, and in r²SCAN+rVV10 by a mean 0.02 eV (1% of their mean size) and at most 0.15 eV, in 122 cases. It didn't repeat the formation energies.", "On lattice sites, a larger slab moved those differences in rev-vdW-DF2 by a mean 0.11 eV (13% of their mean size) and at most 0.53 eV, in 18 cases, and the formation energies by a mean 0.09 eV (5% of their mean size) and at most 0.59 eV, in 20 cases.", "Between the atoms, a larger slab moved those differences in rev-vdW-DF2 by a mean 0.08 eV (4% of their mean size) and at most 0.37 eV, in 9 cases, and the formation energies by a mean 0.05 eV (4% of their mean size) and at most 0.20 eV, in 9 cases.", "With three times the starts, on the same potential, 1 of 119 states and 1 of 15 tops were new or over 0.05 eV lower."], "barriers": {"from the face to the deep state": "None is given, as the deep state fell when shaken."}, "notes_on_the_results": {"doubts": ["The deep state has one of the film's atoms 1.4 Å off its site, so its energy includes that rearrangement."]}, "run_times": ["rev-vdW-DF2 single points on a crystal at several volumes in VASP (1 atoms): 361 s on 16 vCPUs (AMD EPYC).", "RPBE single points on a crystal at several volumes in VASP (1 atoms): 28 s on 16 vCPUs (Intel Xeon).", "BEEF-vdW single points on a crystal at several volumes in VASP (1 atoms): 242 s on 16 vCPUs (Intel Xeon).", "r²SCAN+rVV10 single points on a crystal at several volumes in VASP (1 atoms): 82 s on 16 vCPUs (AMD EPYC).", "a search with the learned potential PET-MAD, 4 runs (48 to 49 atoms): 19 to 81 s each on 16 vCPUs (AMD EPYC, Intel Xeon).", "rev-vdW-DF2 relaxation of a slab in VASP, with the learned potential PET-MAD choosing the steps, 9 runs (48 to 49 atoms): 622 to 5,459 s each on 16 vCPUs (AMD EPYC, Intel Xeon).", "rev-vdW-DF2 single point on a slab in VASP, with Bader's charges by critic2, 4 runs (48 to 49 atoms): 917 to 1,135 s each on 16 vCPUs (AMD EPYC, Intel Xeon).", "RPBE, BEEF-vdW and r²SCAN+rVV10 single points on a slab in VASP, 3 runs (48 to 49 atoms): 4,556 to 5,278 s each on 16 vCPUs (AMD EPYC, Intel Xeon).", "rev-vdW-DF2 test for spin in VASP (48 atoms): 4,755 s on 16 vCPUs (AMD EPYC).", "rev-vdW-DF2 test for spin, force constants of a guest, and single point without it in VASP, 3 runs (49 atoms): 2,548 to 3,165 s each on 16 vCPUs (AMD EPYC, Intel Xeon).", "rev-vdW-DF2 relaxation of a molecule, and its single points in four functionals, in VASP, 2 runs (2 atoms): 132 to 182 s each on 16 vCPUs (AMD EPYC)."]}